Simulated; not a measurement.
{"series": "Ions by the loss of Br from TiCl₄₋ₙBrₙ, in the gas", "what_changes": "the number of Cl ligands that Br replaces, n", "about": "These values are gathered from the members' own records, and the series may have further members that aren't given here. A pair of members is compared in the methods that have both. The methods disagree on it if two put it in opposite orders, each by more than any stated margin, and it's otherwise too close to tell if one is within that margin. Signs are counted likewise. A percentage is null where the mean size is within the margin. Agreement between methods doesn't show that they're right.", "quantities": [{"quantity": "the threshold at 0 K of dissociative attachment, with the electron on what is lost, in eV", "methods_and_checks": ["A threshold is the least energy that an electron has to bring for the parts at rest, with no barrier or resonance calculated, and a negative one means that the step gives out energy. Single points in PySCF, in a triple-zeta basis with diffuse functions (quadruple zeta for CCSD(T)), on ωB97X-D3(BJ) structures, with a shared spin–orbit shift and, unless the value is vertical, zero-point energy. A member may never have been made. Each ion has the lowest form that any start reached. Other isomers weren't searched for, and may lie lower. Thresholds of attachment aren't checked against measurements."], "members": [{"member": "e⁻ + TiCl3Br → TiCl3 + Br⁻", "note": "ωB97M-V is 0.42 eV from CCSD(T) for this value, so the main value is unsure. CCSD(T) is unsure, since its triples move it by 0.69 eV for this value.", "ωB97M-V": -0.38, "PBE0-D3(BJ)": -0.12, "r²SCAN-D4": 0.19, "B2GP-PLYP-D3(BJ)": 0.18, "CCSD(T)": 0.03}, {"member": "e⁻ + TiCl2Br2 → TiCl2Br + Br⁻", "note": "ωB97M-V is 0.44 eV from CCSD(T) for this value, so the main value is unsure. CCSD(T) is unsure, since its triples move it by 0.71 eV for this value.", "ωB97M-V": -0.39, "PBE0-D3(BJ)": -0.12, "r²SCAN-D4": 0.19, "B2GP-PLYP-D3(BJ)": 0.22, "CCSD(T)": 0.05}, {"member": "e⁻ + TiClBr3 → TiClBr2 + Br⁻", "note": "ωB97M-V is 0.46 eV from CCSD(T) for this value, so the main value is unsure. CCSD(T) is unsure, since its triples move it by 0.73 eV for this value.", "ωB97M-V": -0.39, "PBE0-D3(BJ)": -0.11, "r²SCAN-D4": 0.19, "B2GP-PLYP-D3(BJ)": 0.27, "CCSD(T)": 0.07}, {"member": "e⁻ + TiBr4 → TiBr3 + Br⁻", "note": "ωB97M-V is 0.48 eV from CCSD(T) for this value, so the main value is unsure. CCSD(T) is unsure, since its triples move it by 0.75 eV for this value.", "ωB97M-V": -0.39, "PBE0-D3(BJ)": -0.11, "r²SCAN-D4": 0.19, "B2GP-PLYP-D3(BJ)": 0.31, "CCSD(T)": 0.09}], "agreement": {"margin": 0.05, "all methods": {"on_each_member's_sign": {"agree": 0, "disagree": 4}, "on_each_pair's_order": {"agree": 0, "disagree": 0, "too_close_to_tell": 6}}, "PBE0-D3(BJ) against ωB97M-V": {"on_each_member's_sign": {"agree": 4, "disagree": 0}, "on_each_pair's_order": {"agree": 0, "disagree": 0, "too_close_to_tell": 6}, "mean_difference": 0.273, "mean_absolute_difference_as_percent_of_the_mean_size": 70.3, "mean_absolute_difference_in_changes_between_members_as_percent_of_their_mean_size": null}, "r²SCAN-D4 against ωB97M-V": {"on_each_member's_sign": {"agree": 0, "disagree": 4}, "on_each_pair's_order": {"agree": 0, "disagree": 0, "too_close_to_tell": 6}, "mean_difference": 0.578, "mean_absolute_difference_as_percent_of_the_mean_size": 149.0, "mean_absolute_difference_in_changes_between_members_as_percent_of_their_mean_size": null}, "B2GP-PLYP-D3(BJ) against ωB97M-V": {"on_each_member's_sign": {"agree": 0, "disagree": 4}, "on_each_pair's_order": {"agree": 0, "disagree": 0, "too_close_to_tell": 6}, "mean_difference": 0.633, "mean_absolute_difference_as_percent_of_the_mean_size": 163.2, "mean_absolute_difference_in_changes_between_members_as_percent_of_their_mean_size": null}, "CCSD(T) against ωB97M-V": {"on_each_member's_sign": {"agree": 0, "disagree": 2, "too_close_to_tell": 2}, "on_each_pair's_order": {"agree": 0, "disagree": 0, "too_close_to_tell": 6}, "mean_difference": 0.448, "mean_absolute_difference_as_percent_of_the_mean_size": 115.5, "mean_absolute_difference_in_changes_between_members_as_percent_of_their_mean_size": null}}}, {"quantity": "the threshold at 0 K of dissociative ionisation, in eV", "methods_and_checks": ["A threshold is the least energy that an electron has to bring for the parts at rest, with no barrier or resonance calculated, and a negative one means that the step gives out energy. Single points in PySCF, in a triple-zeta basis with diffuse functions (quadruple zeta for CCSD(T)), on ωB97X-D3(BJ) structures, with a shared spin–orbit shift and, unless the value is vertical, zero-point energy. A member may never have been made. Each ion has the lowest form that any start reached. Other isomers weren't searched for, and may lie lower. The check that follows covers only the members that are marked as within it. On 16 measured thresholds of dissociative ionisation (of halomethanes, three hydrides and three carbonyls), ωB97M-V is off by a mean of 0.25 eV (2.1%), which passes the limit of 3% that was set beforehand, as do its trends."], "members": [{"member": "e⁻ + TiCl3Br → TiCl3⁺ + Br + 2 e⁻", "ωB97M-V": 12.02, "PBE0-D3(BJ)": 12.12, "r²SCAN-D4": 12.19, "B2GP-PLYP-D3(BJ)": 12.17, "CCSD(T)": 12.15}, {"member": "e⁻ + TiCl2Br2 → TiCl2Br⁺ + Br + 2 e⁻", "ωB97M-V": 11.94, "PBE0-D3(BJ)": 12.02, "r²SCAN-D4": 12.08, "B2GP-PLYP-D3(BJ)": 12.06, "CCSD(T)": 12.04}, {"member": "e⁻ + TiClBr3 → TiClBr2⁺ + Br + 2 e⁻", "ωB97M-V": 11.86, "PBE0-D3(BJ)": 11.93, "r²SCAN-D4": 11.99, "B2GP-PLYP-D3(BJ)": 11.95, "CCSD(T)": 11.94}, {"member": "e⁻ + TiBr4 → TiBr3⁺ + Br + 2 e⁻", "ωB97M-V": 11.78, "PBE0-D3(BJ)": 11.84, "r²SCAN-D4": 11.9, "B2GP-PLYP-D3(BJ)": 11.84, "CCSD(T)": 11.85}], "agreement": {"margin": 0.05, "all methods": {"on_each_member's_sign": {"agree": 4, "disagree": 0}, "on_each_pair's_order": {"agree": 6, "disagree": 0}}, "PBE0-D3(BJ) against ωB97M-V": {"on_each_member's_sign": {"agree": 4, "disagree": 0}, "on_each_pair's_order": {"agree": 6, "disagree": 0}, "mean_difference": 0.0775, "mean_absolute_difference_as_percent_of_the_mean_size": 0.7, "mean_absolute_difference_in_changes_between_members_as_percent_of_their_mean_size": 16.2}, "r²SCAN-D4 against ωB97M-V": {"on_each_member's_sign": {"agree": 4, "disagree": 0}, "on_each_pair's_order": {"agree": 6, "disagree": 0}, "mean_difference": 0.14, "mean_absolute_difference_as_percent_of_the_mean_size": 1.2, "mean_absolute_difference_in_changes_between_members_as_percent_of_their_mean_size": 20.0}, "B2GP-PLYP-D3(BJ) against ωB97M-V": {"on_each_member's_sign": {"agree": 4, "disagree": 0}, "on_each_pair's_order": {"agree": 6, "disagree": 0}, "mean_difference": 0.105, "mean_absolute_difference_as_percent_of_the_mean_size": 0.9, "mean_absolute_difference_in_changes_between_members_as_percent_of_their_mean_size": 37.5}, "CCSD(T) against ωB97M-V": {"on_each_member's_sign": {"agree": 4, "disagree": 0}, "on_each_pair's_order": {"agree": 6, "disagree": 0}, "mean_difference": 0.095, "mean_absolute_difference_as_percent_of_the_mean_size": 0.8, "mean_absolute_difference_in_changes_between_members_as_percent_of_their_mean_size": 25.0}}}, {"quantity": "the threshold at 0 K of dissociative attachment, with the electron on what remains, in eV", "methods_and_checks": ["A threshold is the least energy that an electron has to bring for the parts at rest, with no barrier or resonance calculated, and a negative one means that the step gives out energy. Single points in PySCF, in a triple-zeta basis with diffuse functions (quadruple zeta for CCSD(T)), on ωB97X-D3(BJ) structures, with a shared spin–orbit shift and, unless the value is vertical, zero-point energy. A member may never have been made. Each ion has the lowest form that any start reached. Other isomers weren't searched for, and may lie lower. Thresholds of attachment aren't checked against measurements."], "members": [{"member": "e⁻ + TiCl3Br → TiCl3⁻ + Br", "note": "ωB97M-V is 0.67 eV from CCSD(T) for this value, so the main value is unsure. CCSD(T) is unsure, since its triples move it by 1.05 eV for this value.", "ωB97M-V": 0.67, "PBE0-D3(BJ)": 1.11, "r²SCAN-D4": 1.68, "B2GP-PLYP-D3(BJ)": 1.42, "CCSD(T)": 1.34}, {"member": "e⁻ + TiCl2Br2 → TiCl2Br⁻ + Br", "note": "ωB97M-V is 0.70 eV from CCSD(T) for this value, so the main value is unsure. CCSD(T) is unsure, since its triples move it by 1.09 eV for this value.", "ωB97M-V": 0.56, "PBE0-D3(BJ)": 1.03, "r²SCAN-D4": 1.6, "B2GP-PLYP-D3(BJ)": 1.38, "CCSD(T)": 1.26}, {"member": "e⁻ + TiClBr3 → TiClBr2⁻ + Br", "note": "ωB97M-V is 0.73 eV from CCSD(T) for this value, so the main value is unsure. CCSD(T) is unsure, since its triples move it by 1.13 eV for this value.", "ωB97M-V": 0.47, "PBE0-D3(BJ)": 0.95, "r²SCAN-D4": 1.53, "B2GP-PLYP-D3(BJ)": 1.36, "CCSD(T)": 1.2}, {"member": "e⁻ + TiBr4 → TiBr3⁻ + Br", "note": "ωB97M-V is 0.76 eV from CCSD(T) for this value, so the main value is unsure. CCSD(T) is unsure, since its triples move it by 1.19 eV for this value.", "ωB97M-V": 0.39, "PBE0-D3(BJ)": 0.9, "r²SCAN-D4": 1.49, "B2GP-PLYP-D3(BJ)": 1.36, "CCSD(T)": 1.15}], "agreement": {"margin": 0.05, "all methods": {"on_each_member's_sign": {"agree": 4, "disagree": 0}, "on_each_pair's_order": {"agree": 2, "disagree": 0, "too_close_to_tell": 4}}, "PBE0-D3(BJ) against ωB97M-V": {"on_each_member's_sign": {"agree": 4, "disagree": 0}, "on_each_pair's_order": {"agree": 5, "disagree": 0, "too_close_to_tell": 1}, "mean_difference": 0.475, "mean_absolute_difference_as_percent_of_the_mean_size": 90.9, "mean_absolute_difference_in_changes_between_members_as_percent_of_their_mean_size": 23.7}, "r²SCAN-D4 against ωB97M-V": {"on_each_member's_sign": {"agree": 4, "disagree": 0}, "on_each_pair's_order": {"agree": 5, "disagree": 0, "too_close_to_tell": 1}, "mean_difference": 1.05, "mean_absolute_difference_as_percent_of_the_mean_size": 201.4, "mean_absolute_difference_in_changes_between_members_as_percent_of_their_mean_size": 31.2}, "B2GP-PLYP-D3(BJ) against ωB97M-V": {"on_each_member's_sign": {"agree": 4, "disagree": 0}, "on_each_pair's_order": {"agree": 2, "disagree": 0, "too_close_to_tell": 4}, "mean_difference": 0.857, "mean_absolute_difference_as_percent_of_the_mean_size": 164.1, "mean_absolute_difference_in_changes_between_members_as_percent_of_their_mean_size": 78.5}, "CCSD(T) against ωB97M-V": {"on_each_member's_sign": {"agree": 4, "disagree": 0}, "on_each_pair's_order": {"agree": 5, "disagree": 0, "too_close_to_tell": 1}, "mean_difference": 0.715, "mean_absolute_difference_as_percent_of_the_mean_size": 136.8, "mean_absolute_difference_in_changes_between_members_as_percent_of_their_mean_size": 32.3}}}]}